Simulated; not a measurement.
{"property": "core-level binding energies and their shifts (XPS)", "surface": "bare β-Si₃N₄(0001)", "species": "H2S (hydrogen sulfide), after a reaction on the surface. It is split into SH (bonded to the surface's Si) and H (bonded to the surface's N). Within the adsorbate 1 S–H bond opened.", "structure_from": "r²SCAN+rVV10 in our DFT code relaxed it, after a search with a learned potential. That search was for the whole adsorbate and met this product on the way, so other products may lie lower, and the barrier to it wasn't calculated. In that functional it lies at -3.35 eV from the clean slab and the free adsorbate.", "series": ["Core levels of the products of the adsorption of the hydrides of Si, P, S and Cl on bare β-Si₃N₄(0001), changing the element", "Core levels of the products of the adsorption of H2S on β-Si₃N₄(0001), changing how the surface is ended"], "slab": "The slab was cut from the bulk crystal, with five atomic planes. Its lowest layers are held at the bulk's places, and their cut bonds are capped with H. Its top was annealed with the learned potential PET-MAD-S 1.6, and r²SCAN+rVV10 then chose among several forms. Here its cell has 45 Si, 60 N, 20 H and S in all, on 1.50 nm², which makes 0.67 of the added species per nm². This is the cleaved face, whose threefold Si and twofold N atoms have states in the gap. The crystal's own narrow channels run straight through the slab, to its held back. The clean face is metastable, as a rearranged form of a slab of 123 atoms lies about 1.5 eV lower in r²SCAN+rVV10.", "definition": "A binding energy is the energy that takes one electron out of that atom's core shell, with the other electrons relaxed and the nuclei held, as in the main line of an X-ray photoelectron spectrum (XPS). It counts from the clean face's vacuum level, with the substrate's own lines held where they are on the clean face, as spectra are aligned in practice. A measured spectrum counts from the sample's Fermi level, and so lies several eV lower, so it's the distances between the lines here, the substrate's included, that compare with one. A shift is this line less the other, so that a positive one is a higher binding energy. Its initial-state part is the change in the depth of the shell's Kohn–Sham level without a hole, and its final-state part is the rest, which is negative where the hole is better screened. Satellites, multiplets and vibrations are left out.", "method": "Plane-wave PAW DFT in VASP 6.6.1, in r²SCAN, HSE06 and PBEsol, all on that one structure, with a cutoff of 450 eV, real-space projectors, Gaussian smearing of 0.05 eV, the Γ point, and the Coulomb kernel cut off across the vacuum. The PAW files are Si_GW, N_GW, H and S_GW. Each energy is the difference of two self-consistent total energies, with and without the hole (ΔSCF). The hole is spherical and has no spin, and the rest of the core is frozen. The runs have no spin. The electron leaves the slab. Our own classical correction turns the thin slab, with a hole in every cell, into a thick solid with one hole. It treats the hole as a charge in a layered dielectric (after Komsa and Pasquarello, Phys. Rev. Lett. 110, 095505, 2013), whose permittivity is the slab's own answer to a field in r²SCAN. With a hole the bands' fillings are held, with few or no empty bands, so VASP's warnings of too few bands and of their order are expected. The energy is minimised until a step gains under 3 meV, or for at most 16 steps (twice, if those still gain over 30), in PBEsol from the ground state's orbitals, and then in each other functional from the last one's. That aims at the state which grows out of the ground state, though where the hole pulls an empty level down, electrons can drift into it. Charges are Bader's, from critic2, and count the hole's own. They're only a rough guide to a shift, since a hole makes its atom's basin swell, and the border between two atoms of one element moves easily. So a species' gain of Bader electrons overstates what the hole draws from the slab, most of all where its atom is bonded to the surface. A bond here is a distance within about 0.4 Å of the sum of two covalent radii.", "scale": "The calculation gives only differences, so each functional is made to match one measured line of each element, which no shift depends on: S 2p3/2 at 170.2 eV in H2S gas (as given by Jolly, 1980); Si 2p3/2 at 107.1 eV in SiH4 gas (our estimate from the 107.3 eV that Ozaki et al., 2016 give for Si 2p, which we take for the doublet's centre); N 1s at 405.52 eV in NH3 gas (as given by Jana and Herbert, 2023).", "known_errors": "Our lab check was on OH, water and small molecules on oxides, half of them on TiO₂. r²SCAN missed 14 measured shifts between two lines of one element in one sample by 0.30 eV on average, or 11% of their mean size (HSE06 by 0.31 eV and PBEsol by 0.29 eV), and by 1.1 at most, and had the right sign in 14 of the 14 of 0.2 eV or more. It missed 4 distances between lines of unlike elements by 0.34 eV on average, or 0.16% (HSE06 by 0.26 eV and PBEsol by 0.53 eV), and by 0.5 at most. That met our own marks. It had no case like this one, with such a species on this sort of substrate, so these values' errors may be larger. On the molecules by which we chose the PAW files, r²SCAN's shifts differed on average from those of all-electron PySCF, whose whole core relaxes, by 0.29 eV for S (6%; 6 molecules; 0.05 eV in the final-state part alone), 0.18 eV for Si (7%; 6 molecules; 0.11 eV in the final-state part alone) and 0.04 eV for N (1%; 8 molecules; 0.02 eV in the final-state part alone). In tests on a few insulators and semiconductors, a line moved by 0.03 eV on average and 0.16 at most with the holes twice as far apart, at the same coverage (21 holes, in PBEsol); by 0.03 eV on average and 0.10 at most with a thicker slab (9 holes, in PBEsol); by 0.01 eV on average and 0.08 at most with a finer k-mesh (15 holes, in PBEsol); by 0.03 eV on average and 0.13 at most with a cutoff of 600 eV and exact projectors (9 holes, in r²SCAN). Between our thin slabs of one compound, the distance of the substrate's own lines from each other varies by up to about 0.4 eV (0.7 in SrTiO₃). No shift of a surface species from a free molecule was checked against measurements, and such a one also has the error of the face's vacuum level. The lines are for this coverage, and include the field of the species in the other cells. In three PBEsol tests outside metals, a quarter of the coverage moved a line by 0.14 to 0.37 eV, or 14 to 27% of the species' change to the vacuum level. A line also depends on its structure: bonds 0.02 Å shorter moved one molecule's Hf 4f by 0.22 eV.", "substrate": {"about": "Its own lines are of a hole on one atom near the clean slab's middle, which is only 3 Å under its outermost atoms, moved by their initial-state shifts to the mean of that element's atoms there.", "binding_energy_eV": {"Si 2p3/2": {"r²SCAN": 106.81, "HSE06": 106.81, "PBEsol": 106.73}, "N 1s": {"r²SCAN": 402.64, "HSE06": 402.66, "PBEsol": 402.81}}, "standard_deviation_of_those_atoms'_levels_in_r²SCAN_eV": {"Si": 0.15, "N": 0.25}, "electronic_permittivity_in_the_slab's_middle_in_r²SCAN": 4.3, "change_of_the_vacuum_level_from_the_clean_face's_in_r²SCAN_eV": 0.03}, "lines": [{"line": "S 2p3/2", "atom": "S1", "which_is": "S in SH, bonded to H, and to Si of the surface", "atoms_like_it_with_itself": 1, "bond_lengths_ang": {"H": [1.38], "surface Si": [2.1]}, "hydrogen_bonds": ["donated to N, 1.80 Å from the H"], "height_over_the_clean_face's_outermost_heavy_atom_ang": 1.7, "binding_energy_eV": {"r²SCAN": 167.33, "HSE06": 167.35, "PBEsol": 167.41}, "shifts": [{"from": "free H2S's S bonded to 2 H", "eV": {"r²SCAN": -2.87, "HSE06": -2.85, "PBEsol": -2.79}, "initial-state_part_in_r²SCAN_eV": -0.56, "final-state_part_in_r²SCAN_eV": -2.31}], "in_r²SCAN": {"bader_charge_without_and_with_the_hole_e": [-0.87, -0.48], "species'_gain_of_bader_electrons_with_the_hole": 0.34, "correction_for_the_hole's_images_already_included_eV": 2.03}}, {"line": "Si 2p3/2", "atom": "Si2", "which_is": "surface Si bonded to 3 N, and to S of the species", "atoms_like_it_with_itself": 1, "bond_lengths_ang": {"N": [1.72, 1.75, 1.8], "species S": [2.1]}, "height_over_the_clean_face's_outermost_heavy_atom_ang": -0.1, "binding_energy_eV": {"r²SCAN": 107.12, "HSE06": 107.15, "PBEsol": 107.03}, "shifts": [{"from": "the substrate's own line", "eV": {"r²SCAN": 0.31, "HSE06": 0.34, "PBEsol": 0.31}, "initial-state_part_in_r²SCAN_eV": 0.3, "final-state_part_in_r²SCAN_eV": 0.01}], "in_r²SCAN": {"bader_charge_without_and_with_the_hole_e": [2.97, 2.51], "correction_for_the_hole's_images_already_included_eV": 1.9}}, {"line": "N 1s", "atom": "N3", "which_is": "surface N bonded to H and 2 Si", "atoms_like_it_with_itself": 1, "bond_lengths_ang": {"H": [1.01], "Si": [1.71, 1.72]}, "height_over_the_clean_face's_outermost_heavy_atom_ang": -0.3, "binding_energy_eV": {"r²SCAN": 403.32, "HSE06": 403.32, "PBEsol": 403.42}, "shifts": [{"from": "the substrate's own line", "eV": {"r²SCAN": 0.69, "HSE06": 0.66, "PBEsol": 0.61}, "initial-state_part_in_r²SCAN_eV": 0.19, "final-state_part_in_r²SCAN_eV": 0.5}], "in_r²SCAN": {"bader_charge_without_and_with_the_hole_e": [-1.98, -1.56], "correction_for_the_hole's_images_already_included_eV": 1.86}}], "agreement_of_the_functionals": {"shifts_whose_sign_they_agree_on": 3, "shifts_whose_sign_they_disagree_on": 0, "their_mean_span": "0.06 eV, or 5% of the shifts' mean size"}, "clean_face's_top_atoms'_binding_energies_in_r²SCAN_eV": ["N bonded to 3 Si, 0.0 Å deep: 404.16", "Si bonded to 3 N, 0.5 Å deep: 107.24", "N bonded to 2 Si, 0.2 Å deep: 401.74", "Si bonded to 4 N, 1.6 Å deep: 106.64", "N bonded to 3 Si, 1.7 Å deep: 402.12", "N bonded to 3 Si, 1.7 Å deep: 402.98"], "structure": {"about": "In Å, with z along the outward normal. The atoms with lines are numbered, and the rest of the species and the slab's nearest atoms follow.", "cell_ang": [[13.158, 0.0, 0.0], [-6.579, 11.395, 0.0], [0.0, 0.0, 19.0]], "atoms": ["S1 0.00 0.00 0.00", "Si2 -0.52 0.86 -1.84", "N3 -2.21 1.08 -1.99", "H 0.09 -1.24 -0.59", "H -2.69 1.41 -1.16", "Si -3.18 1.11 -3.40", "N -0.05 0.09 -3.35", "N 0.20 2.51 -1.74", "N 0.24 -2.39 -1.96", "N -4.20 2.49 -3.37", "Si 0.67 -1.50 -3.34", "N -4.25 -0.28 -3.43", "N -2.23 1.04 -4.85", "Si 1.86 2.47 -2.17", "Si -0.50 0.88 -4.84", "Si -0.63 -3.72 -2.19", "Si -0.59 3.95 -2.21", "N -1.76 3.80 -3.43", "N 2.69 1.12 -1.95", "N 0.20 2.47 -4.85", "Si -4.72 -1.35 -2.19", "Si -3.48 4.07 -3.34"]}, "run_times": ["the ground state of a slab in VASP, in PBEsol and then r²SCAN and then HSE06, with its answer to a field (126 atoms): 924 s on 16 vCPUs (AMD EPYC).", "a core hole of a slab in VASP, in PBEsol and then r²SCAN and then HSE06, 3 runs (126 atoms): 574 to 625 s each on 16 vCPUs (AMD EPYC)."]}